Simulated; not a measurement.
{"material": "amorphous Hf₅₆Si₃₉Y₅ oxide", "family": "amorphous high-κ oxides", "design": {"base": "Hf", "second": "Y", "second_percent": 5, "third": "Si", "third_percent": 39, "fourth": null, "fourth_percent": 0, "nitrogen": 0}, "nominal_atomic_percent": {"Hf": 18.82, "O": 66.39, "Si": 13.11, "Y": 1.68}, "method": "One cell of this glass, which learned potentials quenched from the melt and DFT then relaxed. One cell's values scatter about the glass's. Springs kept the hot anions from pairing. So fast a quench leaves more disorder than a real glass has, and the composition may really crystallise or unmix. VASP then calculated the cells in r²SCAN+rVV10 at one k-point, without spin. A cell counts as relaxed if no force is over 0.15 eV/Å. A learned potential proposes how the ions follow a strain or a field, and directions in which it slides are pinned. That can leave one cell's modulus a fifth too high. The moduli are Voigt's averages, an upper bound. Neighbours are counted within 1.32 times the cation's usual distance to its three nearest anions, and their means are over the cations. The mean bond length averages each kind of bond's median. The formation energy is from the elements' crystals and molecules, whose runs had their own cutoff and k-meshes, with no correction. The electrons' responses are plain r²SCAN's. The spectrum is of independent electrons on a finer mesh, with the empty bands raised by HSE06's shift. Tauc's line is fitted where α is 30,000 to 200,000 per cm, and no gap is given where it ends well below the cells' lowest transitions. The index is at 633 nm, from ε∞ in a finite field, with that spectrum's dispersion.", "check_against_measurements": {"summary": "Against measurements on dense films and bulk glasses of oxides and oxynitrides, this method's mean error, and its root-mean-square error in a change, were: density 1% low and 5% (45 cases); Young's modulus 18% low and 21% (29 cases); index 1% high and 3% (34 cases); dielectric constant κ 3% low and 37% (76 cases); Tauc gap 13% low and 23% (31 cases, and 1 with no value). Over amorphous materials of all sorts, they were 1% high and 2% for 50 bond lengths, and 1% high and 13% for 53 coordination numbers. No formation energy or thermal conductivity was compared.", "properties": {"density": {"bar": "met", "least_change_taken_as_resolved": "12%"}, "Young's modulus": {"bar": "missed, with an error in a change of 21% (23% among films), against a bar of 11% and 64% for predicting no change", "least_change_taken_as_resolved": "26%"}, "refractive index": {"bar": "missed, with an error in a change of 4.1% among films, against a bar of 3.5% and 19% for predicting no change", "least_change_taken_as_resolved": "7%"}, "dielectric constant κ": {"bar": "missed, with an error in a change of 37% (45% among films), against a bar of 15% and 90% for predicting no change", "least_change_taken_as_resolved": "57%"}, "Tauc gap": {"bar": "missed, with an error in a change of 23%, against a bar of 9% and 39% for predicting no change", "least_change_taken_as_resolved": "26%"}, "mean bond length": {"bar": "missed, with an error in a change of 2.7% among films, against a bar of 2% and 22% for predicting no change", "least_change_taken_as_resolved": "4%"}, "mean coordination number": {"bar": "missed, with an error in a change of 13% (15% among films), against a bar of 10% and 69% for predicting no change", "least_change_taken_as_resolved": "17%"}}}, "atoms_in_the_cell": {"Hf": 19, "O": 67, "Si": 13, "Y": 2}, "density_g_per_cm3": 6.682, "youngs_modulus_gpa": 124.302, "mean_coordination": 5.5, "mean_bond_length_angstrom": 2.001, "formation_energy_ev_per_atom": -3.41, "static_dielectric_constant": 13.933, "refractive_index": 1.902, "tauc_gap_ev": 5.66, "bulk_modulus_gpa": 103.738, "shear_modulus_gpa": 47.798, "electronic_dielectric_constant": 3.532, "hse06_gap_between_levels_at_gamma_ev": 5.356, "failures": [], "structure_from_the_learned_potential": {"cubic_cell_side_angstrom": 10.789, "positions_angstrom": {"Hf": [[4.523, 1.512, 2.892], [5.488, 6.848, 3.849], [4.609, 7.928, 8.319], [1.738, 7.318, 3.25], [3.128, 2.789, 0.321], [4.925, 1.116, 8.177], [6.783, 0.904, 0.424], [8.768, 3.667, 5.748], [6.781, 3.922, 8.502], [9.225, 6.1, 3.678], [4.215, 5.984, 0.344], [10.524, 2.776, 8.204], [10.061, 5.991, 7.595], [6.784, 4.644, 1.558], [1.809, 8.029, 0.1], [9.496, 9.932, 7.86], [1.571, 0.504, 9.269], [1.575, 0.438, 2.361], [7.408, 7.093, 6.698]], "O": [[10.573, 2.005, 2.346], [7.774, 10.656, 7.273], [7.389, 7.079, 4.559], [8.29, 5.773, 2.014], [10.245, 7.938, 3.878], [5.493, 7.755, 6.242], [3.387, 10.777, 3.379], [1.404, 1.83, 7.336], [6.391, 1.868, 9.485], [0.891, 9.653, 7.799], [5.639, 8.853, 3.482], [6.536, 4.626, 10.35], [9.624, 4.094, 3.985], [4.437, 5.03, 5.15], [5.052, 5.822, 8.248], [2.514, 3.143, 5.262], [4.758, 1.581, 0.902], [8.542, 3.013, 7.87], [6.151, 1.747, 6.765], [10.719, 10.365, 3.436], [1.634, 9.03, 2.014], [7.696, 2.808, 1.811], [9.691, 8.873, 1.461], [6.775, 4.225, 6.12], [4.433, 4.132, 1.265], [3.059, 7.073, 9.652], [3.325, 1.568, 9.357], [2.642, 2.306, 2.447], [10.335, 0.849, 8.75], [8.779, 0.94, 0.639], [5.312, 7.648, 10.391], [8.293, 1.78, 5.287], [6.689, 9.838, 10.635], [3.349, 4.464, 9.796], [0.302, 5.953, 2.719], [1.06, 2.731, 9.781], [0.822, 7.056, 7.012], [3.555, 0.78, 6.334], [8.233, 9.659, 3.449], [4.801, 9.955, 8.166], [8.017, 7.487, 10.739], [9.709, 3.508, 0.42], [1.718, 0.899, 0.515], [5.524, 6.393, 1.909], [10.661, 4.779, 9.235], [6.736, 8.128, 8.475], [9.056, 5.833, 5.802], [6.395, 4.768, 3.656], [3.544, 7.577, 4.126], [1.321, 0.98, 4.844], [5.204, 2.579, 4.399], [10.582, 4.068, 6.664], [3.09, 8.318, 6.989], [10.771, 7.344, 10.438], [4.799, 3.375, 7.935], [1.451, 9.144, 5.293], [2.731, 6.739, 1.505], [9.364, 9.416, 9.747], [6.299, 0.4, 2.497], [1.461, 4.215, 0.929], [9.142, 7.93, 7.317], [2.298, 9.626, 9.964], [2.738, 4.927, 7.177], [6.379, 10.639, 5.05], [9.96, 10.459, 5.926], [7.969, 5.622, 8.047], [1.91, 5.488, 4.558]], "Si": [[5.72, 3.996, 4.897], [2.287, 1.7, 6.003], [0.343, 3.972, 10.597], [7.26, 0.83, 6.096], [9.458, 8.23, 10.785], [1.511, 8.483, 6.882], [0.417, 10.416, 5.023], [2.865, 4.725, 5.577], [9.241, 2.272, 1.418], [6.771, 8.309, 10.105], [9.669, 9.158, 3.009], [3.907, 4.673, 8.285], [6.701, 10.039, 3.558]], "Y": [[0.911, 3.885, 3.122], [4.175, 9.444, 5.329]]}}, "structure_relaxed_by_dft": {"cubic_cell_side_angstrom": 10.755, "positions_angstrom": {"Hf": [[4.514, 1.53, 2.87], [5.481, 6.839, 3.856], [4.577, 7.889, 8.285], [1.733, 7.302, 3.249], [3.11, 2.76, 0.312], [4.91, 1.11, 8.131], [6.765, 0.918, 0.421], [8.739, 3.661, 5.738], [6.742, 3.89, 8.458], [9.204, 6.077, 3.665], [4.205, 5.955, 0.358], [10.494, 2.763, 8.193], [10.025, 5.969, 7.59], [6.759, 4.635, 1.55], [1.806, 7.99, 0.094], [9.457, 9.9, 7.853], [1.567, 0.489, 9.243], [1.588, 0.414, 2.362], [7.381, 7.047, 6.677]], "O": [[10.553, 1.993, 2.346], [7.736, 10.612, 7.246], [7.392, 7.071, 4.525], [8.276, 5.759, 1.995], [10.23, 7.916, 3.903], [5.473, 7.702, 6.186], [3.397, 10.743, 3.373], [1.387, 1.822, 7.311], [6.378, 1.871, 9.443], [0.876, 9.61, 7.781], [5.628, 8.831, 3.467], [6.472, 4.612, 10.313], [9.598, 4.078, 3.972], [4.414, 5.029, 5.137], [5.047, 5.794, 8.202], [2.49, 3.165, 5.243], [4.749, 1.575, 0.879], [8.515, 2.995, 7.835], [6.165, 1.791, 6.754], [10.685, 10.338, 3.42], [1.618, 9.015, 1.988], [7.664, 2.785, 1.791], [9.635, 8.792, 1.484], [6.744, 4.257, 6.126], [4.424, 4.105, 1.305], [3.047, 7.015, 9.609], [3.318, 1.544, 9.313], [2.637, 2.294, 2.434], [10.301, 0.843, 8.741], [8.764, 0.915, 0.637], [5.278, 7.626, 10.36], [8.272, 1.776, 5.244], [6.663, 9.818, 10.589], [3.353, 4.434, 9.781], [0.302, 5.933, 2.699], [1.076, 2.72, 9.767], [0.805, 7.028, 6.954], [3.555, 0.808, 6.31], [8.216, 9.652, 3.473], [4.792, 9.914, 8.074], [7.974, 7.448, 10.699], [9.685, 3.484, 0.415], [1.735, 0.881, 0.512], [5.513, 6.368, 1.91], [10.643, 4.767, 9.207], [6.702, 8.09, 8.437], [9.016, 5.809, 5.79], [6.399, 4.748, 3.659], [3.532, 7.572, 4.104], [1.324, 0.998, 4.811], [5.178, 2.576, 4.403], [10.553, 4.049, 6.642], [3.075, 8.278, 6.958], [10.735, 7.286, 10.4], [4.749, 3.352, 7.888], [1.452, 9.137, 5.269], [2.719, 6.723, 1.504], [9.362, 9.38, 9.743], [6.289, 0.417, 2.484], [1.476, 4.21, 0.937], [9.108, 7.905, 7.303], [2.319, 9.575, 9.914], [2.704, 4.933, 7.172], [6.333, 10.629, 5.037], [9.932, 10.457, 5.927], [7.965, 5.586, 8.043], [1.89, 5.518, 4.553]], "Si": [[5.697, 3.993, 4.895], [2.277, 1.717, 5.98], [0.354, 3.973, 10.574], [7.241, 0.839, 6.073], [9.422, 8.173, 0.007], [1.498, 8.453, 6.846], [0.409, 10.408, 5.005], [2.84, 4.746, 5.572], [9.219, 2.249, 1.42], [6.738, 8.286, 10.069], [9.638, 9.122, 3.021], [3.883, 4.66, 8.264], [6.68, 10.025, 3.549]], "Y": [[0.92, 3.866, 3.123], [4.165, 9.432, 5.314]]}}, "run_times": ["melt and quench on the learned potential PET-MAD-S 1.6 (with VASP's single points, to correct its pressure), 6 runs (98 to 101 atoms): 5,894 to 10,644 s each on 4 vCPUs (AMD EPYC).", "r²SCAN+rVV10 relaxation in VASP, 6 runs (98 to 101 atoms): 284 to 994 s each on 16 vCPUs (AMD EPYC, Intel Xeon).", "r²SCAN response to a field in VASP, 4 runs (98 to 101 atoms): 1,356 to 2,168 s each on 16 vCPUs (AMD EPYC, Intel Xeon).", "r²SCAN+rVV10 force constants in VASP, 4 runs (98 to 101 atoms): 772 to 1,428 s each on 16 vCPUs (AMD EPYC).", "r²SCAN+rVV10 elastic constants in VASP, 6 runs (98 to 101 atoms): 463 to 1,223 s each on 16 vCPUs (AMD EPYC, Intel Xeon).", "HSE06 levels in VASP, 4 runs (98 to 101 atoms): 163 to 280 s each on 16 vCPUs (AMD EPYC, Intel Xeon).", "r²SCAN optical spectrum in VASP, 4 runs (98 to 101 atoms): 575 to 790 s each on 16 vCPUs (AMD EPYC, Intel Xeon)."]}